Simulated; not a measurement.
{"formula": "CaZnGe2O6", "space_group": "C2/c", "property": "relaxed structure and formation energy", "method": {"name": "r²SCAN", "program": "dft", "known_error": "On oxides and halides in our tests, it missed measured formation enthalpies by 0.07 eV per atom and volumes by 1% on average. Its competing phases and elements may have used one too. Put on one zero, their energies agreed within 0.13 meV per atom in nine of ten, but about one magnetic run in fifty ended in another state."}, "notes": ["A learned potential took the relaxation's first steps, and DFT finished it. No distortion of lower symmetry was looked for, except any that an order of spins or orbitals brings, so the crystal may be unstable against one.", "The hull is built from a list of measured and predicted phases of these elements, in the same method. Most of those were relaxed by a learned potential and then loosely by DFT, which in a few left the potential's cell as it was.", "A label such as O1 counts that element's sites, in the structure's order.", "The formation energy is relative to fcc Ca, hcp Zn, diamond Ge and O₂ molecules.", "Our list of phases has no other structure of this formula, so none was compared.", "The gap in r²SCAN is typically 20 to 30% too narrow, by our tests."], "structure": {"cell": {"a": 10.173, "b": 8.958, "c": 5.434, "beta": 105.26}, "sites": [["Ca", "4e", 0, 0.1956, 0.25], ["Zn", "4e", 0, 0.5916, 0.25], ["Ge", "8f", 0.2157, 0.0986, 0.7732], ["O", "8f", 0.1085, 0.4076, 0.1343], ["O", "8f", 0.1372, 0.2631, 0.6564], ["O", "8f", 0.1413, 0.0294, 0.0153]], "relaxed_in": "r²SCAN", "before_relaxation": {"source": "a measured one from the Crystallography Open Database", "space_group": "C2/c", "cell": {"a": 10.166, "b": 9.01, "c": 5.437, "beta": 105.18}, "sites": [["Ca", "4e", 0, 0.1961, 0.25], ["Zn", "4e", 0, 0.5917, 0.25], ["Ge", "8f", 0.2153, 0.0979, 0.7738], ["O", "8f", 0.1094, 0.4076, 0.1355], ["O", "8f", 0.1375, 0.2616, 0.6586], ["O", "8f", 0.1418, 0.0286, 0.0161]]}}, "values": {"formation_energy_eV_per_atom": -2.151, "energy_above_hull_meV_per_atom": 10, "cohesive_energy_eV_per_atom": 4.99, "band_gap_eV": 3.29, "gap_is_direct": false, "least_direct_gap_eV": 3.35, "density_g_per_cm3": 4.82, "volume_Å3_per_atom": 11.94, "magnetic_order": "none", "dimensions_of_bonding": 3, "is_polar": false, "nearest_neighbours_Å": {"Ge–O": 1.72, "Zn–O": 2.07, "Ca–O": 2.36}, "neighbours": {"Ca": "8 O (4 at 2.36, 2 at 2.62 and 2 at 2.67 Å)", "Zn": "6 O (2 at 2.07, 2 at 2.09 and 2 at 2.17 Å) [ZnO₆ octahedron, angles 81 to 102°]", "Ge": "4 O at 1.72 to 1.81 Å [GeO₄ tetrahedron, angles 100 to 119°]", "O1": "1 Ge at 1.73 Å, 2 Zn at 2.09 and 2.17 Å and 1 Ca at 2.36 Å", "O2": "1 Ge at 1.72 Å, 1 Zn at 2.07 Å (Ge–O–Zn 137°) and 1 Ca at 2.36 Å", "O3": "2 Ge at 1.79 and 1.81 Å (128° apart) and 2 Ca at 2.62 and 2.67 Å"}, "shortest_distances_of_other_pairs_Å": {"Zn–Zn": 3.17, "Ca–Ge": 3.22, "Ge–Ge": 3.24, "Ca–Zn": 3.32, "Zn–Ge": 3.34}, "lowest_mixture_of_other_formulas": [{"formula": "CaGe2O5", "space_group": "Pbam", "share_of_atoms": 0.4, "formation_energy_eV_per_atom": -2.285, "structure_is_from": "the Materials Project"}, {"formula": "Zn2GeO4", "space_group": "P4_122", "share_of_atoms": 0.35, "formation_energy_eV_per_atom": -1.753, "structure_is_from": "Alexandria"}, {"formula": "CaGeO3", "space_group": "I4_1/a", "share_of_atoms": 0.25, "formation_energy_eV_per_atom": -2.536, "structure_is_from": "the Materials Project"}], "energy_above_that_mixture_meV_per_atom": 10}, "measured": ["Measured at 298 K: a = 10.166 Å, b = 9.010 Å, c = 5.437 Å and β = 105.18° (Redhammer and Roth, Acta Crystallographica C, 2005; COD 2014615). The relaxed volume is 0.6% smaller. In the measured cell, the relaxed fractional coordinates put every atom within 0.02 Å of its measured place.", "Measured: volume 12.01 Å³/atom (298 K, diffraction)."], "notes_on_the_results": {"notes": ["Through its 8 O, Ca shares edges with 2 Ca, 3 Zn and 4 Ge, and corners with 4 Ge. Through its 6 O, Zn shares edges with 3 Ca and 2 Zn, and corners with 6 Ge. Through its 4 O, Ge shares edges with 2 Ca, and corners with 2 Ca, 3 Zn and 2 Ge (Ge–O–Ge 128°).", "The CaGe₂O₅ in the mixture lies 2 meV per atom below a measured form, which is in space group P-1 (COD 8103645).", "The Zn₂GeO₄ in the mixture lies 8 meV per atom below a measured form, which is in space group R-3 (COD 9014631).", "The relaxed crystal is itself among the listed phases, one from the Materials Project, and the Materials Project or the COD lists a sample in its space group.", "No moments survive from a start with parallel spins.", "The band gap is indirect, from a point near k = (0, 0.77, 0) to Γ. The least direct gap lies at Γ. Here k is in the reciprocal axes of the conventional cell."]}, "run_times": {"relaxation_and_ground_state": ["r²SCAN single point (20 atoms, 45 k-points, spin-polarised): 16 s on 4 vCPUs (AMD EPYC).", "r²SCAN single point (20 atoms, 180 k-points): 11 s on 16 vCPUs (AMD EPYC).", "r²SCAN relaxation (20 atoms, 45 k-points, 4 steps): 6 s on 16 vCPUs (AMD EPYC).", "r²SCAN single point with band energies (20 atoms, 45 k-points, bands at 88 k-points): 9 s on 16 vCPUs (AMD EPYC).", "r²SCAN single point with band energies (20 atoms, 45 k-points, bands at 15 k-points): 20 s on 4 vCPUs (Intel Xeon).", "Together these used 9.3 vCPU-minutes."]}}